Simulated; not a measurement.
{"material": "amorphous Si₅₁H₄₉ at 1.983 g/cm³", "nominal_atomic_percent": {"H": 49.0, "Si": 51.0}, "how_its_cells_were_made": "Learned potentials (NEPs) cooled 6 melts of about 151 atoms (starting temperature 1900 to 2100 K) at 4.2 to 4.6 K/ps, at the stated density. Of several coolings of each, the amorphous one of lowest energy was annealed by the learned potential PET-MAD. The amorphous ones were 6 from NEP89. VASP, in r²SCAN+rVV10 without spin, then relaxed each glass's atoms at 0 K. Springs hindered gas molecules from forming while it was hot. The density is an input. So fast a quench leaves far more dangling bonds than a real film has, and the composition may really crystallise or unmix.", "cell": "Number 5 of 6. One cell's values scatter about the glass's.", "atoms_in_the_cell": {"H": 74, "Si": 77}, "structure": {"method": "A learned potential's quench, last relaxed in r²SCAN+rVV10 by our DFT code.", "cubic_cell_side_angstrom": 12.327, "positions_angstrom": {"H": [[11.91, 5.93, 10.92], [1.64, 12.21, 10.49], [3.64, 10.81, 10.19], [2.2, 2.07, 9.58], [11.96, 1.94, 7.37], [1.23, 5.81, 11.83], [5.17, 10.97, 12.06], [8.52, 10.4, 7.79], [9.68, 8.59, 6.75], [11.39, 12.15, 10.81], [0.78, 6.41, 8.79], [8.09, 7.21, 6.66], [4.29, 11.6, 1.84], [9.28, 9.88, 5.2], [4.68, 11.22, 7.88], [3.02, 5.07, 4.37], [6.0, 7.78, 1.99], [6.5, 11.37, 8.42], [0.45, 7.33, 1.15], [5.69, 9.41, 10.54], [10.9, 8.14, 11.35], [11.65, 8.93, 7.95], [11.43, 10.18, 12.3], [6.82, 9.09, 3.38], [1.19, 9.95, 6.52], [11.68, 9.07, 5.56], [9.33, 5.88, 6.9], [10.93, 7.11, 9.06], [2.43, 4.95, 8.01], [0.14, 7.36, 6.88], [1.32, 8.02, 5.46], [5.37, 0.12, 10.23], [10.02, 10.2, 10.99], [3.62, 2.9, 7.51], [5.72, 9.74, 6.43], [5.39, 8.44, 3.91], [3.83, 10.15, 5.39], [7.4, 0.3, 3.08], [1.14, 5.53, 5.75], [3.39, 3.51, 9.89], [1.47, 10.04, 10.76], [3.22, 0.5, 8.74], [0.31, 8.24, 9.8], [4.74, 4.83, 8.47], [9.66, 7.26, 4.82], [11.23, 5.31, 2.06], [2.87, 8.0, 11.0], [10.13, 11.38, 8.98], [2.74, 3.96, 5.54], [0.18, 9.8, 3.93], [0.54, 4.91, 3.68], [0.08, 3.5, 1.71], [7.52, 11.44, 5.23], [5.31, 11.55, 4.28], [0.35, 2.41, 3.38], [1.85, 8.71, 0.24], [0.31, 3.62, 8.43], [4.26, 1.17, 4.99], [1.31, 0.36, 6.99], [5.68, 11.99, 6.62], [7.8, 9.91, 10.02], [10.34, 7.0, 1.01], [2.27, 4.01, 11.83], [9.73, 8.81, 9.19], [5.11, 4.54, 6.32], [6.24, 10.77, 2.26], [1.55, 3.05, 7.39], [1.03, 7.96, 3.0], [11.36, 8.26, 2.45], [2.53, 10.89, 11.96], [2.68, 7.08, 7.08], [12.31, 3.53, 11.65], [11.95, 6.95, 4.46], [1.4, 4.52, 10.16]], "Si": [[8.21, 9.26, 0.4], [6.15, 2.25, 9.21], [5.53, 1.42, 1.0], [3.35, 8.13, 7.9], [1.97, 10.09, 0.75], [0.14, 0.64, 7.86], [5.36, 8.34, 6.8], [6.84, 12.04, 1.82], [9.55, 2.7, 8.46], [9.78, 2.11, 10.66], [0.57, 9.69, 9.64], [1.88, 2.84, 5.98], [1.91, 0.99, 2.04], [10.86, 11.73, 6.81], [8.88, 6.77, 3.65], [3.4, 1.01, 0.14], [3.49, 7.09, 10.0], [10.01, 4.9, 2.8], [8.58, 3.74, 11.75], [9.75, 7.64, 12.14], [1.69, 12.04, 4.07], [6.5, 4.06, 6.02], [6.57, 4.44, 2.23], [5.57, 6.38, 10.86], [8.59, 11.63, 0.4], [12.27, 6.39, 5.79], [8.16, 0.49, 10.82], [10.26, 3.62, 4.76], [10.52, 5.11, 6.45], [7.52, 3.84, 8.17], [8.88, 5.87, 10.9], [11.99, 2.1, 11.38], [11.82, 0.17, 4.81], [2.9, 3.07, 2.44], [9.78, 1.09, 1.6], [10.97, 10.91, 10.12], [2.93, 10.09, 4.2], [1.11, 1.13, 9.91], [9.02, 0.87, 7.12], [3.82, 10.23, 2.14], [9.78, 0.22, 3.7], [7.21, 5.85, 9.32], [8.68, 3.38, 1.65], [9.42, 10.28, 3.77], [1.39, 6.22, 0.91], [1.91, 5.57, 9.25], [1.96, 8.04, 4.13], [6.22, 12.17, 5.27], [3.43, 3.35, 0.16], [7.29, 0.27, 8.63], [7.26, 7.59, 7.83], [12.15, 10.89, 1.06], [8.74, 1.84, 4.97], [3.37, 11.85, 7.63], [5.19, 2.73, 2.89], [8.39, 9.33, 8.8], [6.16, 8.55, 11.66], [10.91, 5.84, 9.84], [4.28, 3.43, 8.71], [3.62, 6.49, 1.49], [11.45, 9.67, 2.92], [4.87, 8.39, 1.23], [12.07, 0.92, 1.05], [3.47, 6.36, 3.82], [10.92, 9.4, 6.76], [8.08, 8.78, 2.67], [5.33, 7.23, 4.77], [11.27, 4.15, 8.36], [12.25, 2.44, 4.8], [6.44, 2.09, 4.78], [5.11, 5.01, 0.4], [1.03, 4.45, 2.36], [6.96, 5.65, 4.27], [1.95, 10.01, 7.8], [4.37, 11.75, 11.08], [6.75, 2.28, 11.48], [2.98, 0.82, 5.68]]}}, "density": {"method": "It's an input.", "g_per_cm3": 1.98}, "pressure": {"method": "The static pressure at that density, in r²SCAN+rVV10 by our DFT code.", "known_error": "It was within 1.5 GPa of VASP's in 19 films. It depends on the quench, and isn't a prediction of a deposited film's stress.", "gpa": 5.8}, "thermal_conductivity": {"method": "Calculated by the harmonic theory of Allen and Feldman, in r²SCAN+rVV10 without spin, by our plane-wave PAW DFT code. That relaxed the cell's atoms again at its volume, to 0.003 eV/Å, and found its force constants by perturbation theory, at 500 eV and the k-point (¼, ¼, ¼). They were interpolated to 4×4×4 wavevectors, with the long-ranged forces of the Born charges. A mode's diffusivity sums its couplings to the others by the heat flux, and we gave that sum's delta function a Gaussian's standard deviation of 1.1 meV, which is four spacings of the lower half of the modes. The modes have Bose–Einstein statistics, and the structure is frozen at every temperature. Anharmonicity, the long free paths of sound waves, any electrons' heat and a film's interfaces are left out.", "known_error": "It failed its check, and can read far too low. For 17 films of silicon nitride, silicon and carbon at room temperature, it gave a median 0.7 of the measured value, and 0.4 to 1.0 for eight in ten. It told them apart no better than one constant does. Hydrogenated silicon came out at a third of the measured value, and a bulk diamond-like carbon at under a tenth. Three carbon films read 0.8 to 1.5 at room temperature, and 0.4 to 0.9 at 100 K.", "at_300_k_w_per_m_k": 0.573, "along_x_y_and_z_at_300_k_w_per_m_k": [0.586, 0.551, 0.581], "by_temperature_w_per_m_k": {"100 K": 0.348, "150 K": 0.44, "200 K": 0.501, "250 K": 0.543, "300 K": 0.573, "400 K": 0.609, "500 K": 0.629, "600 K": 0.641}}, "dielectric_response": {"method": "Perturbation theory in r²SCAN+rVV10 by our DFT code, on a shifted 2×2×2 mesh, with the ions' part from the harmonic modes at Γ. One soft mode can dominate that part in a cell.", "known_error": "These weren't checked against measurements, and defect levels in a quenched cell's gap can inflate them. In 16 cells the electronic constant was a median 7% above that of a method in VASP, and the static one 11%.", "electronic_dielectric_constant": 8.69, "static_dielectric_constant": 10.4, "mean_born_charges_e": {"H": -0.56, "Si": 0.54}}, "run_times": ["r²SCAN+rVV10 relaxation, perturbation theory with a field and Allen–Feldman sums in our DFT code (151 atoms): 2,011 s on 16 vCPUs (AMD EPYC)."]}